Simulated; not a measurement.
{"formula": "Ba19In9N9", "space_group": "C2/m", "property": "surface energy and work function", "of": {"face": "(1 1 -1)", "termination": "Ba, with BaIn at 0.23 Å, Ba at 0.44 Å and In at 0.53 Å beneath it as cut"}, "method": {"name": "r²SCAN+rVV10 on a slab", "program": "dft", "known_error": "In our r²SCAN tests, work functions were 0.2 eV too low on average and up to 0.7 (37 faces of 16 crystals), and five elements' mean surface energies within 21% of measurement; compounds' are untested."}, "notes": ["The surface stress is rough: in our test on one face of a metal, it went from 0.8 to 1.9 N/m with the mesh and the thickness.", "The cut parts a slightly buckled plane of atoms, and a face that ends in the whole plane can have very different values.", "The cut breaks 6.1 Ba–In (3.62 to 3.98 Å) and 3.3 Ba–N (2.61 to 2.96 Å) bonds per nm², for the two new faces together.", "The slab is bare and stoichiometric. A learned potential (PET-OMat) chose its cut and starting positions, from which r²SCAN+rVV10 relaxed it, with its middle held. A reconstruction may have been missed, and no other thickness was tried."], "caution": "The crystal's structure or ground state is in some doubt; see the notes after the results.", "values": {"surface_energy_J_per_m2": 0.53, "work_function_eV": 2.34, "tensile_surface_stress_averaged_over_directions_N_per_m": 0.4, "outer_atoms_move_out_from_slab_middle_A": {"Ba": 0.02}}, "structure": {"cell": {"a": 57.218, "b": 7.945, "c": 10.031, "beta": 97.13}, "sites": [["Ba", "4g", 0, 0.2301, 0], ["Ba", "4i", 0.0245, 0, 0.3697], ["Ba", "4i", 0.0595, 0, 0.8624], ["Ba", "4i", 0.1151, 0, 0.3198], ["Ba", "4i", 0.1419, 0, 0.6861], ["Ba", "4i", 0.1724, 0, 0.198], ["Ba", "4i", 0.212, 0, 0.6329], ["Ba", "4i", 0.2484, 0, -0.0002], ["Ba", "4i", 0.2865, 0, 0.3559], ["Ba", "8j", 0.0641, 0.2264, 0.1814], ["Ba", "8j", 0.082, 0.2417, 0.5723], ["Ba", "8j", 0.1184, 0.2251, 0.9542], ["Ba", "8j", 0.1909, 0.2386, 0.938], ["Ba", "8j", 0.232, 0.246, 0.32], ["In", "4i", 0.3332, 0, 0.7881], ["In", "4i", 0.3617, 0, 0.3568], ["In", "4i", 0.3815, 0, 0.6734], ["In", "4i", 0.4448, 0, 0.1418], ["In", "4i", 0.4766, 0, 0.6056], ["In", "8j", 0.0227, 0.3112, 0.66], ["In", "8j", 0.1627, 0.3008, 0.4559], ["N", "4i", 0.0294, 0, 0.104], ["N", "4i", 0.0724, 0, 0.3897], ["N", "4i", 0.0932, 0, 0.0813], ["N", "4i", 0.0983, 0, 0.7339], ["N", "4i", 0.1538, 0, 0.939], ["N", "4i", 0.2104, 0, 0.1083], ["N", "4i", 0.2465, 0, 0.4856], ["N", "8j", 0.2275, 0.245, 0.8045]], "relaxed_in": "r²SCAN+rVV10", "starting_structure": "a measured one from the Crystallography Open Database", "slab": {"atoms": 148, "thickness_A": 12.4, "surface_cell": {"a": 12.8, "b": 28.88, "gamma": 100.5}}}, "ground_state": {"method": "r²SCAN+rVV10", "program": "dft", "energy_above_hull_meV_per_atom": 8, "magnetic_order": "none"}, "notes_on_the_results": {"notes": ["The remaining notes are on the crystal's structure and ground state.", "Learned potentials relaxed some other structures of this formula and put them higher, and DFT didn't calculate them, so one may still be lower."]}, "run_times": {"this_property": ["The learned potential PET-OMat, first guess at the structure, which DFT may not use (74 atoms): 12 s on 4 vCPUs (AMD EPYC).", "The learned potential PET-OMat, screening and relaxations of candidate slabs, 5 runs: from 10 s (at most 112 atoms) to 13 min (at most 200 atoms, 11 faces) on 16 vCPUs (AMD EPYC), summing to 28 min.", "r²SCAN+rVV10 relaxation in a fixed cell, 5 runs (cell with vacuum): from 5.2 min (148 atoms, 6 k-points, 8 steps) to 24 min (148 atoms, 10 k-points, 9 steps) on 16 vCPUs, summing to 50 min.", "r²SCAN+rVV10 relaxation in a fixed cell (148 atoms, 10 k-points, cell with vacuum, 16 steps): 32 min on 32 vCPUs (Intel Xeon).", "r²SCAN+rVV10 single point, 6 runs: from 2.1 min (74 atoms, 42 k-points, cell with vacuum) to 11 min (148 atoms, 14 k-points, cell with vacuum) on 16 vCPUs, summing to 46 min.", "r²SCAN+rVV10 single point, 2 runs (74 atoms): 11 s (110 k-points) and 11 s (126 k-points) on one H100 GPU.", "r²SCAN+rVV10 single point (148 atoms, 14 k-points, cell with vacuum): 8.6 min on 32 vCPUs (Intel Xeon).", "Together these used 55 vCPU-hours and 22 s of an H100.", "These runs were for 6 cuts of its faces together."]}}